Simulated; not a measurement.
{"formula": "Sr3Pd8Cu", "space_group": "R3m", "property": "Bader charges", "method": {"name": "r²SCAN, with Bader's analysis of the density", "program": "our DFT code", "known_error": "In our tests on over 100 crystals, our DFT code's and VASP's mean charges of an element differed by 0.01 e in the median, and by about 0.3 e at most, in perchlorates, where our DFT code's match a calculation with all the electrons."}, "notes": ["Sites are numbered by element in the order of the structure's list, and are given only where an element's atoms differ by 0.05 e or more.", "A Bader charge is not an oxidation state: in a salt it's usually smaller, and in an alloy it also counts how the atoms share the space.", "Our own script averages the atoms' charges, and gives any maximum of the density on a bond between two like atoms of a non-metal or metalloid to those atoms.", "Electrons between the atoms, as in an electride, count as an atom's unless the density has a maximum there."], "values": {"mean_charges_e": {"Sr": 1.35, "Pd": -0.52, "Cu": 0.09}, "charges_of_unlike_sites_e": {"Pd1": -0.39, "Pd2": -0.61, "Pd3": -0.53, "Pd4": -0.52}, "mean_basin_volumes_Å3": {"Sr": 17.4, "Pd": 20.3, "Cu": 17.2}}, "structure": {"cell": {"a": 5.49, "c": 26.629}, "sites": [["Sr", "3a", 0, 0, 0], ["Sr", "3a", 0, 0, 0.1301], ["Sr", "3a", 0, 0, 0.5192], ["Pd", "3a", 0, 0, 0.3174], ["Pd", "3a", 0, 0, 0.8181], ["Pd", "9b", 0.1666, 0.8334, 0.4002], ["Pd", "9b", 0.1667, 0.8333, 0.9026], ["Cu", "3a", 0, 0, 0.6533]], "relaxed_in": "r²SCAN", "starting_structure": "a calculated one from the Alexandria database"}, "ground_state": {"method": "r²SCAN", "program": "our DFT code", "energy_above_hull_meV_per_atom": 83, "magnetic_order": "none"}, "run_times": {"this_property": ["Our DFT code, r²SCAN single point with Bader charges (12 atoms, 500 k-points): 2.3 min on 4 vCPUs (Intel Xeon)."]}}